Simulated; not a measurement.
{"formula": "Ba4TiSn3Si12O36", "space_group": "P312", "property": "relaxed structure and formation energy", "method": {"name": "r²SCAN", "program": "dft", "known_error": "On oxides and halides in our tests, it missed measured formation enthalpies by 0.07 eV per atom and volumes by 1% on average. Its competing phases and elements may have used any of our builds. Put on one zero, their energies agreed within 0.13 meV per atom in nine of ten, but about one magnetic run in fifty ended in another state."}, "notes": ["A learned potential took the relaxation's first steps, and DFT finished it. No distortion of lower symmetry was looked for, except any that an order of spins or orbitals brings, so the crystal may be unstable against one.", "The values with spin–orbit coupling rest on a further run, with no atom moved. All the others leave it out.", "The hull is built from a list of measured and predicted phases of these elements, in the same method. Most of those were relaxed by a learned potential and then loosely by DFT, which in a few left the potential's cell as it was.", "In our tests the cohesive energies of 22 transition metals missed by 0.4 eV per atom on average, and a compound carries its elements' errors in proportion.", "A label such as Ba1 counts that element's sites, in the structure's order.", "Our list of phases has no other structure of this formula, so none was compared.", "The relaxed crystal is itself among the listed phases, one from the Materials Project.", "In a wide-gap oxide of Ti, V, Nb, Ta, Mo or W, the gap in r²SCAN is typically 0 to 15% below the measured edge of absorption, by our tests."], "caution": "Some of these results are doubtful; see the notes after them.", "structure": {"cell": {"a": 6.728, "c": 19.732}, "sites": [["Ba", "1a", 0, 0, 0], ["Ba", "1b", 0, 0, 0.5], ["Ba", "2g", 0, 0, 0.2483], ["Ti", "1c", "1/3", "2/3", 0], ["Sn", "1d", "1/3", "2/3", 0.5], ["Sn", "2h", "1/3", "2/3", 0.2488], ["Si", "6l", 0.4491, 0.0478, 0.1224], ["Si", "6l", 0.4469, 0.0498, 0.6257], ["O", "6l", 0.0848, 0.4112, 0.1914], ["O", "6l", 0.0874, 0.4095, 0.5575], ["O", "6l", 0.088, 0.4088, 0.6937], ["O", "6l", 0.0986, 0.4217, 0.0558], ["O", "6l", 0.4167, 0.1389, 0.3742], ["O", "6l", 0.4156, 0.1412, 0.8788]], "relaxed_in": "r²SCAN", "before_relaxation": {"source": "a calculated one from the Materials Project", "space_group": "P312", "cell": {"a": 6.803, "c": 19.952}, "sites": [["Ba", "1a", 0, 0, 0], ["Ba", "1b", 0, 0, 0.5], ["Ba", "2g", 0, 0, 0.2499], ["Ti", "1c", "1/3", "2/3", 0], ["Sn", "1d", "1/3", "2/3", 0.5], ["Sn", "2h", "1/3", "2/3", 0.2495], ["Si", "6l", 0.449, 0.048, 0.1237], ["Si", "6l", 0.4489, 0.0504, 0.625], ["O", "6l", 0.0857, 0.4081, 0.1921], ["O", "6l", 0.0859, 0.4083, 0.557], ["O", "6l", 0.0861, 0.4086, 0.6931], ["O", "6l", 0.0968, 0.4241, 0.0563], ["O", "6l", 0.4163, 0.1396, 0.375], ["O", "6l", 0.416, 0.1415, 0.8763]]}}, "values": {"formation_energy_eV_per_atom": -2.968, "energy_above_hull_meV_per_atom": 0, "cohesive_energy_eV_per_atom": 6.2, "band_gap_eV": 3.94, "density_g_per_cm3": 4.01, "volume_Å3_per_atom": 13.81, "magnetic_order": "none", "formation_energy_with_spin_orbit_eV_per_atom": -2.966, "band_gap_with_spin_orbit_eV": 3.94, "dimensions_of_bonding": 3, "is_polar": false, "nearest_neighbours_Å": {"Si–O": 1.61, "Ti–O": 1.95, "Sn–O": 2.04, "Ba–O": 2.76}, "neighbours": {"Ba1, Ba2 and Ba3": "12 O (6 at 2.76 to 2.80 and 6 at 3.43 to 3.51 Å)", "Ti": "6 O at 1.95 Å [TiO₆ octahedron]", "Sn1 and Sn2": "6 O at 2.04 Å [SnO₆ octahedron, angles 85 to 92°]", "Si1 and Si2": "4 O at 1.61 to 1.65 Å [SiO₄ tetrahedron, angles 105 to 113°]", "O1, O2 and O3": "1 Si at 1.61 Å, 1 Sn at 2.04 Å (Si–O–Sn 135°) and 1 Ba at 2.76 to 2.77 Å", "O4": "1 Si at 1.61 Å, 1 Ti at 1.95 Å (Si–O–Ti 137°) and 1 Ba at 2.80 Å", "O5 and O6": "2 Si at 1.64 to 1.65 Å (132 to 133° apart) and 2 Ba at 3.43 to 3.51 Å"}, "shortest_distances_of_other_pairs_Å": {"Si–Si": 3.0, "Ti–Si": 3.32, "Sn–Si": 3.37, "Ba–Si": 3.75, "Ba–Ti": 3.88, "Ba–Sn": 3.88}, "lowest_mixture_of_other_formulas": [{"formula": "BaSnSi3O9", "space_group": "P-6c2", "share_of_atoms": 0.75, "formation_energy_eV_per_atom": -2.89, "structure_is_from": "the Materials Project"}, {"formula": "BaTiSi3O9", "space_group": "P-6c2", "share_of_atoms": 0.25, "formation_energy_eV_per_atom": -3.201, "structure_is_from": "the Materials Project"}], "energy_above_that_mixture_meV_per_atom": 0}, "notes_on_the_results": {"notes": ["Through its 12 O, Ba1 shares faces with 2 Ba, edges with 3 Ti and 6 Si, and corners with 6 Si. Through their 12 O, Ba2 and Ba3 each share faces with 2 Ba, edges with 3 Sn and 6 Si, and corners with 6 Si. Through its 6 O, Ti shares edges with 3 Ba, and corners with 6 Si. Through its 6 O, each Sn shares edges with 3 Ba, and corners with 6 Si. Through its 4 O, Si1 shares edges with 2 Ba, and corners with 2 Ba, 1 Ti, 1 Sn and 2 Si (Si–O–Si 133°). Through its 4 O, Si2 shares edges with 2 Ba, and corners with 2 Ba, 2 Sn and 2 Si (Si–O–Si 132°).", "The formation energy is relative to bcc Ba, ω-Ti (lower in r²SCAN than its usual form), grey Sn, diamond Si and O₂ molecules.", "No moments survive from a start with parallel spins.", "Whether the band gap is direct is left open, since the calculated cell is nearly 2 copies of a smaller one, whose bands it folds together."]}, "run_times": {"relaxation_and_ground_state": ["The learned potential PET-MAD, first guess at the structure, which DFT may not use (56 atoms): 20 s on 4 vCPUs (AMD EPYC).", "r²SCAN single point, 3 runs (56 atoms): from 18 s (9 k-points) to 2.0 min (75 k-points) on 4 vCPUs, summing to 2.8 min.", "r²SCAN relaxation (56 atoms, 12 k-points, 5 steps): 28 s on 4 vCPUs (Intel Xeon 6975P-C).", "r²SCAN single point with band energies, 2 runs (56 atoms, 12 k-points): 61 s (bands at 29 k-points) and 3.0 min (bands at 16 k-points) on 4 vCPUs.", "r²SCAN+SOC single point with band energies (56 atoms, 9 k-points, bands at 8 k-points): 39 s on 16 vCPUs (AMD EPYC).", "Together these used 41 vCPU-minutes."]}}